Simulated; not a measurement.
{"formula": "CaHfS3", "space_group": "Pnma", "property": "orbital make-up of the electronic states", "method": {"name": "r²SCAN, with Löwdin's projections of the states", "program": "our DFT code", "known_error": "In our tests on 61 crystals, our DFT code and VASP agreed within 0.05 eV on a centre and 1 point on a share nine times in ten, but another choice of orbitals often changes a share by 10 to 60% of itself, and typically moves a centre by 0.1 eV, or by 0.3 for an early metal's d and 0.7 for a metal's p."}, "notes": ["Our DFT code projects the states on free atoms' orbitals, made orthogonal by Löwdin's method, and our own script averages over energy, so counts and shares are approximate.", "A shell's centre is the mean energy of the middle 80% of its filled states, over all its element's atoms, and its marks are the means around their 10% and 90% points. Its count includes its share of the bonds, so a formally empty shell has one too.", "Energies are from the valence-band top, and states are counted down to −17 eV. A shell may have gaps between its marks, so its centre is a mean and needn't be a level. Weight in a distant band can pull a mark far out, and the centre too.", "The shares of the highest filled and the lowest empty state are means over any states that are degenerate with them. Those within 0.3 eV can differ, since a flatter band nearby can outweigh that state.", "The rest of the states lies in shells that aren't named, such as most elements' outer s, or in no orbital, as between the atoms. Most metals' empty p shells aren't projected on, so their neighbours' counts and shares take in part of that weight.", "The empty d shell of Ca is projected on for the shares, and not for the counts.", "The d shell of Ca is wide enough to take in part of the neighbours' states, so its weight in the filled states can be too high.", "These states are calculated without spin–orbit coupling, which would split Hf 5d.", "The remaining notes are on the crystal's structure and ground state.", "The gap in r²SCAN is typically 20 to 30% too narrow, by our tests."], "structure": {"cell": {"a": 6.999, "b": 9.562, "c": 6.533}, "sites": [["Ca", "4c", 0.0908, 0.25, 0.4681], ["Hf", "4a", 0, 0, 0], ["S", "4c", 0.4672, 0.25, 0.622], ["S", "8d", 0.1911, 0.5616, 0.6841]], "relaxed_in": "r²SCAN", "starting_structure": "a calculated one from the Materials Project"}, "values": {"filled_shells": {"Hf 5d": {"electrons_per_atom": 2.6, "centre_eV": null, "lower_mark_eV": null, "upper_mark_eV": -1.3}, "S 3p": {"electrons_per_atom": 4.9, "centre_eV": -2.13, "lower_mark_eV": -3.9, "upper_mark_eV": -0.6}}, "shares_within_0.3_eV_of_the_valence_band_top_percent": {"S 3p": 93, "Hf 5d": 3, "Ca 3d": 2, "the rest": 2}, "shares_within_0.3_eV_of_the_conduction_band_bottom_percent": {"Hf 5d": 86, "S 3p": 6, "Ca 3d": 4, "the rest": 4}, "shares_of_the_highest_filled_state_percent": {"S 3p": 97, "Ca 3d": 1, "the rest": 2}, "shares_of_the_lowest_empty_state_percent": {"Hf 5d": 88, "S 3p": 5, "Ca 3d": 3, "the rest": 4}}, "ground_state": {"method": "r²SCAN", "program": "our DFT code", "energy_above_hull_meV_per_atom": 30, "magnetic_order": "none"}, "notes_on_the_results": {"notes": ["Part of Hf 5d lies far down, among the s bands, which pull its lower mark down to −11.4 eV, and can pull its centre too, which comes out at −3.72 eV, so neither is given as a value."]}, "run_times": {"this_property": ["Our DFT code, r²SCAN single point with density of states, 2 runs (20 atoms, 48 k-points, 432-point k-mesh for the density of states): 27 to 38 s each on 16 vCPUs (AMD EPYC).", "Of these, the runs added for the analysis of the shells (methods run: r²SCAN) used 7.2 vCPU-minutes.", "Of these, the runs added for the analysis of the band edges (methods run: r²SCAN) used 10 vCPU-minutes.", "A calculation may also rest on runs that weren't added for it."]}}